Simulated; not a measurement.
{"formula": "Ti3AuH3", "space_group": "Pm-3n", "property": "optical response and colour of a metal", "method": {"name": "r²SCAN", "program": "dft", "known_error": "In our tests on 21 metals, its reflectance near 633 nm missed the measured one by 4 percentage points in the median, but by 19 to 28 in copper, TiN and AuAl₂, and in an earlier test by 38 in VN."}, "notes": ["The spectrum is that of independent particles, without local fields or spin–orbit coupling. The free electrons' damping isn't calculated, but taken as 0.1 eV. The transitions between bands are smeared by 0.1 eV, and their lifetimes, which would smooth peaks and dips, are left out.", "A reflectance is a flat surface's at normal incidence, and the colour is that of its mirror reflection in daylight. They and ε are means over polarisations. The film is free-standing and has that mean ε, and the sunlight is AM1.5G. The sphere is far smaller than the wavelength, and a value for a range is a mean over photon energy.", "The lowest plasmon is taken as the first energy at which ε₁ rises through zero with an ε₂ under 2, or under 5 if that zero is sharp. The strongest peak of energy loss can lie far higher. Over 8 eV ε₁ often grazes zero, so the plasmon can be many eV wide, and another zero could have counted. Its energy hasn't been tested against measurement."], "values": {"unscreened_plasma_energy_of_free_electrons_eV": 3.3, "lowest_plasmon_eV": 12.99, "interband_onset_eV": null, "reflectance_percent": {"450 nm": 52, "550 nm": 56, "633 nm": 53, "650 nm": 54}, "permittivity_at_633_nm": {"ε1": -0.8, "ε2": 18}, "interband_ε2": {"0.5 eV": 45, "0.75 eV": 43, "1 eV": 33, "1.25 eV": 29, "1.5 eV": 33, "2 eV": 18, "3 eV": 9.6, "5 eV": 8.2}, "plasmonic_quality_−ε1/ε2_at_633_nm": 0.04, "colour_CIELAB": {"L*": 79, "a*": -3, "b*": 2, "C*": 4}, "sunlight_absorbed_by_an_opaque_piece_percent": 43, "daylight_through_a_10_nm_film_percent": 24, "absorption_of_a_small_sphere_in_water_um2_per_um3": {"400 to 700 nm": 18, "700 to 1350 nm": 4.6}, "mean_interband_ε2_from_800_to_2500_nm": 36}, "structure": {"cell": {"a": 5.269}, "sites": [["Ti", "6c", 0.25, 0, 0.5], ["Au", "2a", 0, 0, 0], ["H", "6d", 0.25, 0.5, 0]], "relaxed_in": "r²SCAN", "starting_structure": "a calculated one from the Materials Project"}, "ground_state": {"method": "r²SCAN", "program": "dft", "energy_above_hull_meV_per_atom": 0, "magnetic_order": "none"}, "notes_on_the_results": {"notes": ["The mean ε₁ first rises through zero at 0.52 eV, but with an ε₂ of 53 that is too damped to count as a plasmon. The lowest zero that is sharp, or has little loss, is the plasmon at 12.99 eV.", "Up to 8 eV, the mean ε₂ of the transitions between bands has local peaks of 34 at 1.4 eV and 6.7 at 6.9 eV. It is already over 1 at 0.3 eV, the lowest energy that is looked at, so no onset is given. A clear window, in which it stays under 1 just above the plasmon, is looked for only where the plasmon lies under 5 eV.", "The absorption of a small sphere of it in water has no strong, clear peak between 0.5 and 5 eV, but rises to 57 μm² per μm³ by 5 eV. The sphere's plasmon needs ε₁ near −3.5 and a small ε₂."]}, "run_times": {"this_property": ["r²SCAN single point with independent-particle optics (14 atoms, 500 k-points, 80 empty bands): 11 min on 4 vCPUs (AMD EPYC)."]}}